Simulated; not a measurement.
{"formula": "AuIn2Te", "space_group": "Pmn2_1", "property": "relaxed structure and formation energy", "method": {"name": "r²SCAN+rVV10", "program": "dft"}, "notes": ["The values with spin–orbit coupling rest on a further run, with no atom moved. All the others leave it out.", "The hull is built from a list of measured and predicted phases of these elements, in the same method. Most of those were relaxed by a learned potential and then loosely by DFT, which in a few left the potential's cell as it was.", "In our tests the cohesive energies of 22 transition metals missed by 0.4 eV per atom on average, and a compound carries its elements' errors in proportion.", "The states at the Fermi level are averaged over about 0.1 eV.", "A label such as In1 counts that element's sites, in the structure's order.", "The formation energy is relative to fcc Au, fcc In and trigonal Te.", "Our list of phases has no other structure of this formula, so none was compared."], "values": {"formation_energy_eV_per_atom": -0.245, "energy_above_hull_meV_per_atom": 107, "cohesive_energy_eV_per_atom": 3.15, "band_gap_eV": 0.0, "states_at_fermi_level_per_eV_per_atom": 0.18, "unenhanced_sommerfeld_coefficient_mJ_per_K2_per_mol_of_atoms": 0.42, "density_g_per_cm3": 8.47, "volume_Å3_per_atom": 27.17, "magnetic_order": "none", "formation_energy_with_spin_orbit_eV_per_atom": -0.243, "band_gap_with_spin_orbit_eV": 0.0, "states_at_fermi_level_with_spin_orbit_per_eV_per_atom": 0.19, "dimensions_of_bonding": 3, "is_polar": true, "nearest_neighbours_Å": {"Au–In": 2.73, "In–Te": 2.95}, "neighbours": {"Au": "5 In at 2.73 to 2.85 Å and 2 Te at 3.15 Å", "In1": "4 Au (2 at 2.80, 1 at 2.81 and 1 at 2.85 Å) and 5 In (4 at 3.36 and 1 at 3.39 Å)", "In2": "1 Au at 2.73 Å, 3 Te (1 at 2.95 and 2 at 2.96 Å) and 1 In at 3.39 Å [InTe₃, with angles of 95 and 99°]", "Te": "3 In (1 at 2.95 and 2 at 2.96 Å) and 2 Au at 3.15 Å [distorted TeIn₃Au₂ square pyramid]"}, "lowest_mixture_of_other_formulas": [{"formula": "AuIn", "space_group": "Cmcm", "share_of_atoms": 0.5, "formation_energy_eV_per_atom": -0.265, "structure_is_from": "OQMD"}, {"formula": "InTe", "space_group": "R3m", "share_of_atoms": 0.5, "formation_energy_eV_per_atom": -0.439, "structure_is_by_analogy": true}], "energy_above_that_mixture_meV_per_atom": 107}, "structure": {"cell": {"a": 4.358, "b": 9.898, "c": 5.039}, "sites": [["Au", "2a", 0, 0.154, 0], ["In", "2a", 0, 0.0236, 0.496], ["In", "2a", 0, 0.3583, 0.6365], ["Te", "2a", 0, 0.6518, 0.7399]], "relaxed_in": "r²SCAN+rVV10", "before_relaxation": {"source": "a calculated one from the Alexandria database", "space_group": "Pmn2_1", "cell": {"a": 4.486, "b": 9.93, "c": 5.125}, "sites": [["Au", "2a", 0, 0.1577, 0], ["In", "2a", 0, 0.0201, 0.4959], ["In", "2a", 0, 0.3615, 0.6255], ["Te", "2a", 0, 0.6604, 0.7272]]}}, "notes_on_the_results": {"notes": ["DFT reaches this structure both by itself and after a learned potential has taken the relaxation's first steps. No distortion of lower symmetry was looked for, except any that an order of spins or orbitals brings, so the crystal may be unstable against one.", "Through its 3 Te, In2 shares corners with 6 In (In–Te–In 95°). That count leaves out Au.", "No moments survive from a start with parallel spins."], "on_the_method": {"known_error": "On compounds with a large volume per atom in our tests, it missed measured formation enthalpies by 0.06 eV per atom and volumes by 1.7% on average. Its competing phases and elements may have used any of our builds. Put on one zero, their energies agreed within 0.13 meV per atom in nine of ten, but about one magnetic run in fifty ended in another state."}}, "run_times": {"relaxation_and_ground_state": ["The learned potential PET-MAD, first guess at the structure, which DFT may not use (8 atoms): 16 s on 4 vCPUs (AMD EPYC).", "r²SCAN+rVV10 single point, 4 runs (8 atoms): from 16 s (144 k-points, light settings) to 36 s (144 k-points, spin-polarised, light settings) on 4 vCPUs (Intel Xeon), summing to 94 s.", "r²SCAN+rVV10 single point (8 atoms, 432 k-points): 20 s on 16 vCPUs (Intel Xeon).", "r²SCAN+rVV10 relaxation (8 atoms, 180 k-points, 6 steps): 33 s on 16 vCPUs (Intel Xeon).", "r²SCAN+rVV10 relaxation (8 atoms, 64 k-points, 5 steps): 52 s on 4 vCPUs (Intel Xeon).", "r²SCAN+rVV10 single point with band energies (8 atoms, 210 k-points, bands at 210 k-points): 19 s on 16 vCPUs (Intel Xeon).", "r²SCAN+rVV10 single point with density of states (8 atoms, 108 k-points, 864-point k-mesh for the density of states): 28 s on 16 vCPUs (Intel Xeon).", "r²SCAN+rVV10+SOC single point with density of states (8 atoms, 108 k-points, 864-point k-mesh for the density of states): 61 s on 16 vCPUs (Intel Xeon).", "Together these used 54 vCPU-minutes."]}}